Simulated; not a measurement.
{"formula": "Sr4Bi6O19", "space_group": "I23", "property": "electronic permittivity and Born charges", "method": {"name": "HSE06 perturbation theory, with the ions held, on the structure from r²SCAN", "program": "dft", "known_error": "In our tests of HSE06 on 19 crystals without moments, the electronic permittivity was typically 2% from the measured one, and at worst 35% too low."}, "notes": ["The indices and the reflectance, at normal incidence, hold well below the gap and above the vibrations, and the polarisability is by Clausius and Mossotti's relation.", "Tensors have x along a and y in the plane of a and b, and a Born tensor is that of the atom at its site's listed position, with a row for each direction of the field. An element's sites are numbered in the structure's order.", "The structure's stability wasn't tested in HSE06.", "The values leave out spin–orbit coupling."], "caution": "Some of these results are doubtful; see the notes after them.", "structure": {"cell": {"a": 9.717}, "sites": [["Sr", "8c", 0.1433, 0.1433, 0.1433], ["Bi", "12e", 0.1665, 0.5, 0], ["O", "2a", 0, 0, 0], ["O", "12d", 0.3574, 0, 0], ["O", "24f", 0.0087, 0.2845, 0.6783]], "relaxed_in": "r²SCAN", "starting_structure": "a calculated one from the Alexandria database"}, "values": {"electronic_permittivity": 4.13, "refractive_index": 2.03, "principal_refractive_indices": [2.033, 2.033, 2.033], "birefringence": 0.0, "reflectance_below_the_gap": 0.116, "electronic_polarisability_Å3_per_formula_unit": 55.9, "electronic_permittivity_tensor": [[4.13, 0, 0], [0, 4.13, 0], [0, 0, 4.13]], "born_charges_e": [{"site": "Sr", "mean": 2.57, "tensor": [[2.57, -0.15, 0.03], [0.03, 2.57, -0.15], [-0.15, 0.03, 2.57]]}, {"site": "Bi", "mean": 4.94, "tensor": [[5.53, 0, 0], [0, 3.76, 0.09], [0, -0.13, 5.55]]}, {"site": "O1", "mean": -2.33}, {"site": "O2", "mean": -1.96, "tensor": [[-1.79, 0, 0], [0, -1.62, -0.15], [0, -0.16, -2.46]]}, {"site": "O3", "mean": -2.16, "tensor": [[-1.32, -0.09, 0.14], [-0.14, -3.16, -0.74], [0.15, -0.72, -1.99]]}]}, "ground_state": {"method": "r²SCAN", "program": "dft", "energy_above_hull_meV_per_atom": 66, "magnetic_order": "none"}, "notes_on_the_results": {"notes": ["Where the gap without exact exchange is narrow or closed, as it is here, HSE06's electronic permittivity can be far off. In our test on PbS, as HSE06 relaxed it, it was 24% too low.", "The remaining notes are on the crystal's structure and ground state.", "At its size, the gap in r²SCAN is typically 20 to 40% too narrow, by our tests, and can be under half the real one."]}, "run_times": {"this_property": ["HSE06 single point (29 atoms, 3×3×3 k-mesh): 56 s on 16 vCPUs (AMD EPYC).", "HSE06 DFPT permittivity and Born charges with their ground state (29 atoms, 3×3×3 k-mesh, further k-points of its own for the field's response): 2.0 min on 32 vCPUs (AMD EPYC).", "Together these used 79 vCPU-minutes."]}}